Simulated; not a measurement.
{"formula": "Eu2SiO4", "space_group": "P2_1/c", "property": "magnetic ordering temperature, exchange couplings and magnons", "method": {"name": "r²SCAN+U (U = 5.4 eV on Eu) linear response, with a classical Monte Carlo", "program": "The DFT code and UppASD 6.0.2", "known_error": "It gave 0.5 to 2.9 times the measured one, and came within a quarter for none."}, "notes": ["The spins are turned slightly, with all the electrons free to relax, and the energy is mapped on E = −Σ J e·e over pairs of unit vectors, so a positive J favours parallel spins.", "The Curie–Weiss temperature is much rougher than an ordering temperature, and can have the wrong sign where couplings compete.", "A coupling's neighbours are the number of such pairs that an atom of its first site has, on average.", "With the same couplings, quantum spins S would have mean-field and Curie–Weiss temperatures (S + 1)/S times as large as these classical ones.", "The model leaves out the spins' dipolar energy, which matters where they order at a few kelvin.", "With a U the couplings and magnons may still be too strong. Classical spins order too low, which can hide that in the temperature.", "An element's sites are numbered as they come in the structure.", "The remaining notes are on the crystal's structure and ground state.", "r²SCAN can make the volume of a compound of divalent Eu 5% too small.", "r²SCAN puts europium's filled 4f states too high, so the real gap may be much wider than r²SCAN's.", "r²SCAN can choose the wrong magnetic order, or give one to a crystal that really has none."], "values": {"curie_temperature_K": 19, "mean_field_temperature_K": 25, "curie_weiss_temperature_K": 25, "model_keeps_the_order": true, "magnon_bandwidth_meV": 2.9, "spin_wave_stiffness_meV_Å2": 4.8, "exchange_stiffness_pJ_per_m": 0.28, "mean_spins_with_what_they_induce_μB": {"Eu1": 7.0, "Eu2": 7.0}, "chief_couplings": [{"pair": "Eu1–Eu2", "distance_Å": 3.6, "neighbours": 1, "J_meV": 1.14}, {"pair": "Eu1–Eu2", "distance_Å": 3.69, "neighbours": 2, "J_meV": 1.04}, {"pair": "Eu1–Eu2", "distance_Å": 3.8, "neighbours": 1, "J_meV": 1.19}, {"pair": "Eu1–Eu2", "distance_Å": 3.83, "neighbours": 1, "J_meV": 0.24}, {"pair": "Eu1–Eu1", "distance_Å": 3.69, "neighbours": 2, "J_meV": 0.41}, {"pair": "Eu2–Eu2", "distance_Å": 3.83, "neighbours": 1, "J_meV": 0.56}, {"pair": "Eu2–Eu2", "distance_Å": 3.95, "neighbours": 1, "J_meV": 0.28}]}, "measured": ["Measured: Curie temperature 5.4 K (monoclinic).", "Measured on Eu2SiO4 (phase not stated): Curie-Weiss temperature 10 K."], "structure": {"cell": {"a": 5.655, "b": 7.073, "c": 10.918, "beta": 117.53}, "sites": [["Eu", "4e", 0.0248, -0.0001, 0.3023], ["Eu", "4e", 0.3104, 0.6575, 0.5761], ["Si", "4e", 0.3401, 0.2205, 0.5816], ["O", "4e", 0.1498, 0.176, 0.1385], ["O", "4e", 0.2516, 0.1832, 0.9289], ["O", "4e", 0.2872, 0.5051, 0.0689], ["O", "4e", 0.3453, 0.7351, 0.3187]], "relaxed_in": "r²SCAN", "starting_structure": "a calculated one from the Materials Project"}, "ground_state": {"method": "r²SCAN", "program": "dft", "energy_above_hull_meV_per_atom": 0, "magnetic_order": "ferromagnetic"}, "notes_on_the_results": {"notes": ["Europium's couplings are weak, so they can be sensitive to the PAW data, to the U, and to the orbitals on which that acts, which here are orthogonalised pseudo-atomic ones.", "In this calculation it is an insulator.", "All of one atom's couplings add up to: Eu1 +6.26, Eu2 +6.58 meV. The model fades them out between 7 and 14 Å, and each sum is of the faded ones, though the chief couplings are given whole.", "In the model this order is stable against every small turn, so no spiral, canting or other order lies lower.", "The magnons are from linear spin-wave theory without anisotropy. Their stiffness is the geometric mean of three principal values that run from 4.3 to 5.3 meV Å².", "The response is on a k-mesh of 48 points, with a smearing of 0.05 eV."]}, "run_times": {"this_property": ["r²SCAN+U single point (28 atoms, 40 k-points, spin-polarised, light settings): 13 s on 16 vCPUs (AMD EPYC).", "r²SCAN+U single point with exchange couplings (28 atoms, 48 k-points, spin-polarised): 6.4 min on 16 vCPUs (Intel Xeon).", "UppASD, classical Heisenberg Monte Carlo temperature scan with the model's ground state and spin waves (8 spins and 932 couplings per cell, supercells of some thousands of spins): 2.0 min on 2 vCPUs (AMD EPYC).", "Together these used 1.8 vCPU-hours."]}}